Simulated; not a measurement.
{"formula": "C14H10FNO2", "space_group": "P2_1", "property": "refractive index and optical absorption", "method": {"name": "r²SCAN+rVV10 by independent particles, moved to HSE06's gap, without excitons, local fields, phonons or spin–orbit coupling", "program": "dft", "known_error": "In our tests on three crystals of molecules or rare-gas atoms the refractive index was 6 to 9% too high, partly because their relaxed cells are denser than the measured ones."}, "notes": ["Local fields, which are strong in a molecule or a molecular ion, would lower the index most along its bonds, and can halve the birefringence, though they hardly changed a carbonate's.", "The onsets rest on HSE06's gap, which is too narrow in such crystals, and leave out excitons, which lower a real edge and so take back much of that error, or reverse it. In our two tests, that gap lay 0.3 and 0.4 eV above the measured edge of absorption.", "Coordinates of k are in the reciprocal axes of the conventional cell.", "The remaining notes are on the crystal's structure and ground state.", "In a crystal of molecules, the gap in r²SCAN+rVV10 was typically 35 to 45% narrower than by G₀W₀ in our tests."], "values": {"refractive_index_at_long_wavelengths": 1.87, "electronic_permittivity": 3.51, "refractive_index_at_589_nm": 1.96, "refractive_index_at_589_nm_by_polarisation": {"at 36° from a": 1.54, "along b": 2.1, "at 32° from c": 2.17}, "birefringence_at_long_wavelengths": 0.534, "birefringence_at_589_nm": 0.634, "abbe_number": 13, "onset_of_direct_absorption_at_1_per_μm_eV": 3.82, "onset_above_band_gap_eV": 0.34, "onset_of_direct_absorption_at_10_per_μm_eV": 3.83, "direct_absorption_at_589_nm_per_μm": 0, "efficiency_of_an_ideal_solar_cell_0.5_μm_thick_by_direct_absorption_percent": 0.2}, "structure": {"cell": {"a": 4.168, "b": 9.169, "c": 13.566, "beta": 94.37}, "sites": [["C", "2a", 0.0067, 0, 0.0711], ["C", "2a", -0.0002, 0.1745, 0.685], ["C", "2a", 0.0242, 0.8134, 0.2711], ["C", "2a", 0.1134, 0.4366, 0.6884], ["C", "2a", 0.1559, 0.4107, 0.3118], ["C", "2a", 0.15, 0.5509, 0.2702], ["C", "2a", 0.1682, 0.164, 0.5999], ["C", "2a", 0.2725, 0.4181, 0.6042], ["C", "2a", 0.3021, 0.2959, 0.2666], ["C", "2a", 0.3017, 0.5709, 0.1818], ["C", "2a", 0.306, 0.2844, 0.5585], ["C", "2a", 0.3305, 0.7153, 0.1369], ["C", "2a", 0.4421, 0.3161, 0.1773], ["C", "2a", 0.443, 0.4534, 0.1357], ["H", "2a", 0.0244, 0.9189, 0.0132], ["H", "2a", 0.044, 0.3911, 0.38], ["H", "2a", 0.0773, 0.1072, 0.0457], ["H", "2a", 0.0988, 0.5427, 0.7224], ["H", "2a", 0.1966, 0.0589, 0.5654], ["H", "2a", 0.2369, 0.5008, 0.9047], ["H", "2a", 0.3085, 0.1892, 0.301], ["H", "2a", 0.4427, 0.2752, 0.4941], ["H", "2a", 0.4468, 0.9725, 0.9327], ["H", "2a", 0.4483, 0.7258, 0.8591], ["O", "2a", 0.2365, 0.9668, 0.1535], ["O", "2a", 0.4703, 0.7401, 0.0623], ["N", "2a", 0.1895, 0.8269, 0.187], ["F", "2a", 0.4066, 0.5367, 0.5646]], "relaxed_in": "r²SCAN+rVV10", "starting_structure": "a measured one from the Crystallography Open Database"}, "ground_state": {"method": "r²SCAN+rVV10", "program": "dft", "energy_above_hull_meV_per_atom": 296, "magnetic_order": "none"}, "notes_on_the_results": {"notes": ["Every transition is moved up by 0.70 eV, which makes the least direct gap 3.82 eV, as in HSE06. The band gap in HSE06 is 3.48 eV, and without phonons nothing is absorbed between the two.", "The transition across r²SCAN+rVV10's least direct gap, at the zone-boundary point k = (0.5, 0, −0.5), is weak: its Kane energy 2|p|²/m is 0.13 eV, as a mean over polarisations. The first transition at that point whose mean Kane energy is 1 eV or more lies 0.04 eV higher. But absorption is strong just above that gap, so the transition across the least direct gap doesn't describe the edge.", "Some polarisation reaches 1 per μm at 3.82 eV, and at 4.16 eV all of them do, a spread of 0.34 eV. The first polarisation lies at 40° from c and the last at 43° from a, 89° apart.", "Up to 11 eV, the mean ε₂, smoothed by 0.1 eV, has 7 peaks, of which the lowest in energy and the most prominent are 5.5 at 4.2 eV, 4.7 at 5.0 eV, 3.8 at 5.5 eV and 2.8 at 6.7 eV.", "The remaining notes are on the crystal's structure and ground state.", "Its volume ends 5% smaller than in the measured structure from which it began. The calculation leaves out thermal and zero-point expansion."]}, "run_times": {"this_property": ["HSE06 single point with band energies (56 atoms, 24 k-points, bands at 4 k-points): 47 s on 32 vCPUs (AMD EPYC).", "r²SCAN+rVV10 single point with independent-particle optics (56 atoms, 36 k-points, 18-point k-mesh for the optics, 220 bands, k·p interpolation between the k-points): 38 s on 16 vCPUs (AMD EPYC).", "r²SCAN+rVV10 single point with independent-particle optics (56 atoms, 36 k-points, 1 k-point for the optics, 77 empty bands): 33 s on 16 vCPUs (AMD EPYC).", "Together these used 44 vCPU-minutes."]}}